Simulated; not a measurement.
{"formula": "Ti2VO5", "space_group": "C2/c", "property": "phonon spectrum", "method": {"name": "harmonic phonons by finite displacements in r²SCAN+U", "program": "The DFT code for the forces and phonopy 4.13 for the interpolation, with our own scripts for the force constants and sums", "known_error": "In our tests of r²SCAN on magnetic insulators, mostly with a U, the highest optical frequency at Γ, without any longitudinal shift, was typically 1% from the measured one and at worst 35% (17 crystals), and the entropy, which lacks the spins' part, up to 22% too low (4)."}, "notes": ["The force constants are from frozen waves at 8 distinct wavevectors, on a superlattice that is at least 10 Å across.", "Its magnetic state has less symmetry than its space group, as has any distortion that comes with it, which can split modes, and where it makes two kinds of one named point, the softer is listed.", "The LO–TO splitting is from Born charges and ε∞ found by perturbation theory with PBEsol+U, on the crystal as relaxed in PBEsol+U, with a U of 2.4 eV on V, so the longitudinal modes and the highest frequency are less sure than the rest.", "The optical frequencies at Γ are without the shift of the longitudinal modes.", "The sums over the modes are given whether or not the crystal survives to each temperature, and leave out anharmonicity, thermal expansion and the spins' part.", "An instability between the calculated wavevectors could be missed, as could a weak one to a uniform strain.", "The Debye temperature is that of a Debye spectrum with the same mean frequency, and can lie far from the usual one, which rests on the sound waves.", "The dispersion's lines are in the reciprocal axes of the conventional cell, and run from Γ up to the wave that doubles the primitive cell. A point with * is interpolated, which is least sure for the lowest branches, and can make a real mode imaginary. At ζ = 0 the longitudinal modes have their shift for that direction. The moments make some equivalent directions unlike. Each line is only one of those, and its indices don't say which.", "Wavevectors q are in the reciprocal axes of the conventional cell.", "The remaining notes are on the crystal's structure and ground state.", "In our tests on oxides, the gap in r²SCAN with a U missed measured ones by 0.5 eV on average, and was about as often too wide as too narrow.", "r²SCAN+U can choose the wrong magnetic order, or give one to a crystal that really has none."], "structure": {"cell": {"a": 10.082, "b": 5.119, "c": 7.095, "beta": 110.76}, "sites": [["Ti", "8f", 0.1321, 0.4853, 0.2159], ["V", "4a", 0, 0, 0], ["O", "4e", 0, 0.2132, 0.25], ["O", "8f", 0.0845, 0.3533, 0.9427], ["O", "8f", 0.1953, 0.1714, 0.6639]], "relaxed_in": "r²SCAN+U (U = 1.4 eV on Ti and 1 eV on V)", "starting_structure": "a calculated one from the Open Quantum Materials Database"}, "values": {"has_imaginary_modes": false, "highest_frequency_cm-1": 788, "optical_frequencies_at_gamma_cm-1": [154, 165, 178, 179, 181, 198, 205, 216, 241, 256, 275, 281, 282, 286, 301, 304, 304, 315, 345, 352, 362, 373, 405, 414, 415, 425, 440, 444, 447, 454, 465, 468, 500, 505, 521, 528, 540, 556, 569, 578, 606, 620, 659, 669, 722], "highest_longitudinal_frequency_at_gamma_cm-1": 777, "frequencies_at_zone_boundary_cm-1": {"q = (1, 0, 0)": [97, 120, 136, 137, 157, 167, 173, 206, 226, 239, 240, 245, 254, 254, 260, 282, 283, 293, 315, 326, 334, 341, 367, 384, 396, 396, 401, 405, 417, 423, 438, 444, 458, 481, 486, 497, 524, 527, 527, 539, 568, 568, 587, 611, 615, 659, 719, 788], "q = (0, 0, 1/2)": [103, 103, 113, 113, 177, 177, 187, 187, 201, 201, 240, 240, 260, 260, 280, 280, 294, 295, 310, 310, 338, 338, 360, 360, 382, 382, 414, 415, 438, 438, 455, 455, 457, 458, 485, 486, 529, 529, 540, 540, 557, 558, 616, 617, 638, 641, 723, 725], "q = (1/2, 1/2, 0)": [112, 140, 143, 144, 157, 166, 175, 178, 193, 215, 217, 230, 234, 259, 272, 278, 280, 298, 304, 338, 341, 342, 349, 362, 381, 385, 404, 415, 427, 436, 437, 449, 459, 470, 488, 499, 511, 539, 544, 556, 562, 581, 586, 617, 653, 661, 679, 701], "q = (1, 0, 1/2)": [123, 123, 147, 147, 169, 169, 194, 194, 224, 225, 244, 244, 260, 260, 279, 280, 296, 296, 312, 312, 345, 346, 368, 369, 383, 383, 414, 414, 417, 418, 449, 449, 451, 451, 484, 484, 522, 522, 538, 538, 567, 568, 613, 614, 635, 636, 756, 756], "q = (1/2, 1/2, 1/2)": [134, 139, 152, 154, 155, 157, 184, 196, 203, 221, 233, 236, 242, 244, 264, 266, 294, 313, 316, 328, 332, 348, 353, 357, 375, 385, 403, 413, 432, 445, 446, 450, 465, 465, 483, 501, 505, 513, 540, 557, 564, 569, 596, 612, 647, 675, 690, 697]}, "dispersion_cm-1": {"(ζ, 0, 0)": {"ζ = 0": [0, 0, 0, 154, 177, 178, 179, 181, 205, 216, 222, 248, 256, 278, 281, 281, 286, 304, 304, 315, 335, 345, 352, 373, 375, 405, 414, 415, 434, 440, 447, 454, 463, 465, 468, 505, 521, 528, 532, 540, 556, 569, 578, 606, 620, 659, 722, 778], "ζ = 1/2*": [68, 76, 144, 146, 153, 169, 170, 184, 215, 230, 234, 243, 248, 267, 273, 275, 290, 295, 310, 320, 340, 352, 358, 374, 382, 392, 403, 420, 428, 429, 445, 450, 453, 473, 485, 497, 520, 529, 534, 539, 563, 568, 579, 614, 617, 655, 720, 784], "ζ = 1": [97, 120, 136, 137, 157, 167, 173, 206, 226, 239, 240, 245, 254, 254, 260, 282, 283, 293, 315, 326, 334, 341, 367, 384, 396, 396, 401, 405, 417, 423, 438, 444, 458, 481, 486, 497, 524, 527, 527, 539, 568, 568, 587, 611, 615, 659, 719, 788]}, "(0, ζ, 0)": {"ζ = 0": [0, 0, 0, 154, 165, 178, 179, 181, 198, 206, 216, 241, 268, 275, 281, 283, 286, 301, 304, 304, 315, 350, 352, 362, 373, 405, 415, 425, 432, 440, 444, 447, 465, 468, 500, 505, 521, 525, 540, 548, 556, 569, 578, 620, 652, 659, 669, 722], "ζ = 1/2*": [105, 123, 140, 152, 161, 165, 173, 179, 192, 200, 232, 233, 239, 259, 266, 273, 294, 296, 312, 332, 333, 347, 355, 357, 378, 392, 399, 414, 428, 435, 436, 454, 461, 472, 476, 512, 519, 529, 542, 550, 566, 567, 594, 616, 651, 671, 675, 700], "ζ = 1": [97, 120, 136, 137, 157, 167, 173, 206, 226, 239, 240, 245, 254, 254, 260, 282, 283, 293, 315, 326, 334, 341, 367, 384, 396, 396, 401, 405, 417, 423, 438, 444, 458, 481, 486, 497, 524, 527, 527, 539, 568, 568, 587, 611, 615, 659, 719, 788]}, "(0, 0, ζ)": {"ζ = 0": [0, 0, 0, 154, 178, 179, 181, 189, 205, 209, 216, 241, 256, 281, 281, 283, 286, 304, 304, 314, 315, 345, 354, 363, 373, 405, 414, 415, 433, 440, 447, 454, 465, 468, 500, 505, 521, 528, 540, 556, 562, 570, 578, 606, 620, 659, 714, 722], "ζ = 1/4*": [56, 58, 102, 138, 156, 169, 187, 198, 200, 217, 239, 245, 254, 265, 271, 284, 290, 299, 314, 315, 323, 334, 355, 364, 380, 398, 414, 415, 436, 437, 447, 452, 464, 468, 490, 497, 523, 524, 540, 544, 564, 567, 602, 611, 620, 656, 718, 724], "ζ = 1/2": [103, 103, 113, 113, 177, 177, 187, 187, 201, 201, 240, 240, 260, 260, 280, 280, 294, 295, 310, 310, 338, 338, 360, 360, 382, 382, 414, 415, 438, 438, 455, 455, 457, 458, 485, 486, 529, 529, 540, 540, 557, 558, 616, 617, 638, 641, 723, 725]}}, "density_of_states": {"bin_width_cm-1": 40, "percent_of_modes": [0, 1, 2, 7, 7, 8, 8, 7, 8, 7, 8, 9, 6, 7, 5, 4, 3, 3, 1, 0]}, "mean_frequency_cm-1": 380, "mean_frequency_by_element_cm-1": {"Ti": 300, "V": 258, "O": 436}, "debye_temperature_of_the_mean_frequency_K": 728, "widest_gap_cm-1": 0, "zero_point_energy_meV_per_atom": 70.6, "vibrational_free_energy_meV_per_atom": {"50 K": 71, "100 K": 70, "200 K": 63, "298 K": 50, "600 K": -26, "1000 K": -182}, "vibrational_entropy_J_per_K_mol_atoms": {"50 K": 0.5, "100 K": 2.8, "200 K": 9.6, "298 K": 16.2, "600 K": 31.1, "1000 K": 43.2}, "isochoric_heat_capacity_J_per_K_mol_atoms": {"50 K": 1.4, "100 K": 5.9, "200 K": 14.2, "298 K": 18.7, "600 K": 23.0, "1000 K": 24.2}, "isochoric_specific_heat_at_298_K_J_per_g_K": 0.659, "mean_on_site_force_constant_N_per_m": {"Ti": 323, "V": 231, "O": 201}, "rms_displacement_along_one_axis_at_298_K_Å": {"Ti": 0.065, "V": 0.062, "O": 0.073}, "rms_displacement_along_one_axis_at_0_K_Å": {"Ti": 0.04, "V": 0.039, "O": 0.054}, "rms_displacement_by_axis_at_298_K_Å": {"Ti": {"a": 0.061, "b": 0.069, "c": 0.065}, "V": {"a": 0.066, "b": 0.058, "c": 0.062}, "O": {"a": 0.075, "b": 0.071, "c": 0.075}}}, "ground_state": {"method": "r²SCAN+U", "program": "dft", "energy_above_hull_meV_per_atom": 11, "magnetic_order": "antiferromagnetic"}, "notes_on_the_results": {"notes": ["The zone's boundary is listed only where a wave doubles the cell. The softest mode there has 56% of its kinetic energy on Ti, 23% on V and 21% on O, and moves the atoms mostly along c. Ti moves furthest.", "The spectrum has no gap wider than 6 cm⁻¹.", "The forces are those of its calculated antiferromagnetic order at 0 K."]}, "run_times": {"this_property": ["r²SCAN+U single point, 234 runs (spin-polarised): from 71 s (32 atoms, 192 k-points) to 6.6 min (64 atoms, 96 k-points) on 16 vCPUs, summing to 12 h.", "PBEsol+U single point, 4 runs (32 atoms, spin-polarised): from 12 s (36 k-points) to 34 s (144 k-points) on 16 vCPUs (AMD EPYC), summing to 85 s.", "PBEsol+U search for the lowest filling of the orbitals (32 atoms, 8 k-points, spin-polarised, light settings): 11 s on 4 vCPUs (AMD EPYC).", "PBEsol+U relaxation (32 atoms, 60 k-points, spin-polarised, 6 steps): 36 s on 16 vCPUs (AMD EPYC).", "PBEsol+U single point with band energies, 3 runs (32 atoms, 120 k-points, spin-polarised): from 30 s (bands at 45 k-points) to 83 s (bands at 216 k-points) on 16 vCPUs (AMD EPYC), summing to 2.4 min.", "PBEsol+U DFPT permittivity and Born charges with their ground state (32 atoms, 120 k-points, spin-polarised): 67 min on 32 vCPUs (Intel Xeon).", "phonopy, phonon spectrum and thermal properties from given force constants (16 atoms): 32 s on 4 vCPUs (Intel Xeon).", "phonopy, phonon density of states from given force constants (16 atoms): 15 s on 4 vCPUs (Intel Xeon).", "phonopy, phonon dispersion from given force constants (16 atoms): 2 s on 4 vCPUs (Intel Xeon).", "Together these used 229 vCPU-hours."]}}